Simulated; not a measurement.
{"material": "A free film of antipolar orthorhombic (Pbca) Hf0.5Zr0.5O2 with (100) faces, 5 layers of cations thick, at its crystal's own lattice, bare", "series": ["A free film of Hf0.5Zr0.5O2 with faces that come from the fluorite cube's {100}, 5 layers of cations thick, at its crystal's own lattice, bare. What changes is the phase and its face.", "A free film of antipolar orthorhombic (Pbca) Hf0.5Zr0.5O2 with (100) faces, at its crystal's own lattice, bare. What changes is the thickness.", "A free film of a compound in the phase antipolar orthorhombic (Pbca) with (100) faces, 5 layers of cations thick, at its crystal's own lattice, bare. What changes is the compound."], "method": "Plane-wave PAW DFT in VASP 6.6.1, with static nuclei and a 600 eV cutoff, on a neutral periodic film of Hf5Zr5O20 with 14 Å of vacuum and a dipole correction. It was cut from the crystal's r²SCAN+rVV10 structure (indexed on a cell of 10.023, 5.238 and 5.063 Å at 90.0°, 90.0° and 90.0°), with a face of 5.063 × 5.238 Å at 90.0°. Hf and Zr fill alternate planes, which cross the film. Energies are on a 2×2 k-mesh that is shifted off Γ. Levels are on a 2×2 one with Γ, which can miss a band's edge, and so are HSE06's energies, as differences from r²SCAN+rVV10's. One-shot HSE06 is HSE06's energy and levels on r²SCAN+rVV10's orbitals, without self-consistency. There is no vibrational energy, substrate or electrode. The learned potential PET-MAD, with an electrostatic term of ours, relaxed 329 arrangements of a face on 1 cut between the layers of cations, with the inside held, and then 25 whole films. It also relaxed 14 starts made from the forms that like films take at another thickness or strain, in a smaller cell or in a like compound, or from its own with Hf and Zr exchanged. With steps from PET-MAD, r²SCAN+rVV10 relaxed 8 structures, and this is the lowest that keeps the phase. The others ended +0.00, +0.00, +0.00, +0.01, -0.10, +0.13 and -1.51 eV from it. No larger cell was searched, and no other phase unless this film or a like one fell into it. Every atom was free, with no symmetry. The other functionals' values are single points on that structure and on its crystal's. Quantum ESPRESSO's are from its version 7.5, on PseudoDojo's norm-conserving files at 90 Ry. By our own marks, a film keeps its phase if at most a twentieth of its middle layers' bonds break, as few are new, and as vectors they lie within 0.35 Å of the crystal's on average. A bond that moves by over 1.2 Å counts as broken.", "known_errors": ["r²SCAN+rVV10's bare surface energies, as means over Wulff shapes, against 17 measured on oxides, nearly all by calorimetry on powders: 28% off on average (our mark is 25%), and 7 are too large in size; the changes between them are 79% off (mark 50%), and 37 of 49 go the right way. This missed our marks. The measurements disagree too: monoclinic ZrO2 has 3.45 J/m² by its heat of solution (Radha et al., 2009), and 1.93 by that of adsorbing water (Drazin and Castro, 2015).", "r²SCAN+rVV10's shifts of the outer atoms, against 18 from diffraction on TiO2, Al2O3, MgO and ZnO: 64% off on average (our mark is 40%), and 12 are too large in size; 16 of 18 have the right sign. This missed our marks.", "The crystals' ionisation energies in HSE06, one-shot or self-consistent, against 9 from photoemission on oxides and GaN: 7% off on average (our mark is 10%), and 3 are too large in size; the changes between them are 71% off (mark 50%), and 24 of 27 go the right way. This missed our marks.", "A search with twice the effort, from another seed, found a lower form, by over 0.02 J/m², in 0 of 40 bare films that keep their phase. The largest gain was 0.00 J/m², or 0% of their mean surface energy.", "The records give the forms so found, but a film with no such start may have missed as much.", "In PBEsol, Quantum ESPRESSO's energies for each area differ from VASP's by 1.1% on average, in 82 of our bare films.", "On average over the 306 of our bare Hf0.5Zr0.5O2 films that had both, one-shot HSE06 differs from self-consistent HSE06 by 0.2% in the energy for each area, +0.05 eV (+0.6%) in the ionisation energy and +0.13 eV (+2.4%) in the gap."], "doubts": ["Some of these results are doubtful; see the notes after them."], "thickness_at_the_crystal's_density_nm": 1.25, "r²SCAN+rVV10_phase": "Of the 28 bonds that its middle has as cut, it has broken 0, and it has made 0 new. As vectors they lie 0.05 Å from the crystal's. The coordination there is 6.9. So it keeps its phase. It is only metastable, as another film that was found lies 1.51 eV a cell (151 meV per cation) lower in r²SCAN+rVV10, at the same lattice. Of the 28 bonds that that one's middle has as cut, it has broken 7, and it has made 3 new. As vectors they lie 0.85 Å from the crystal's. The coordination there is 6.5. So it has left its phase, as it was cut. Of the compound's crystals that we calculated, each turned and strained to fit, the nearest to its middle is monoclinic (P2₁/c), with the atoms a root-mean-square 0.13 Å off, and the next is non-polar orthorhombic (Pbcn), at 0.34 Å.", "energies": {"about": "The film's energy over that of its crystal, for the area of its two faces, so it's their mean.", "surface_energy_J_per_m2": {"r²SCAN+rVV10": 2.318, "r²SCAN": 2.061, "PBEsol": 1.925, "LDA": 2.183, "one-shot HSE06": 1.926, "HSE06": 1.92, "PBEsol in Quantum ESPRESSO": 1.927, "spread_as_percent_of_the_main_value": 17}, "the_compound's_usual_phase": "monoclinic (P2₁/c)", "the_film's_energy_over_that_phase's_crystal_meV_per_cation": {"r²SCAN+rVV10": 789.1, "r²SCAN": 723.3, "PBEsol": 678.1, "LDA": 749.7, "one-shot HSE06": 692.4, "HSE06": 691.1}, "its_own_crystal's_part_of_that_meV_per_cation": {"r²SCAN+rVV10": 21.6, "r²SCAN": 40.9, "PBEsol": 40.9, "LDA": 26.8, "one-shot HSE06": 54.8, "HSE06": 55.4}}, "r²SCAN+rVV10_stress": {"about": "The film's stress beyond its crystal's, as the mean of its two faces. It's positive where a face would shrink, and x is along the cell's first axis.", "surface_stress_N_per_m": {"xx": 0.74, "yy": 1.44, "xy": 2.76}}, "levels_eV": {"the_top's_vacuum_over_the_bottom's": {"r²SCAN+rVV10": -0.3, "r²SCAN": -0.3, "PBEsol": -0.3, "LDA": -0.3, "HSE06": -0.29}, "about_the_edges": "Against the vacuum beside each face. The film's own edges are its last filled and first empty levels, wherever in the film they lie. The crystal's edges are those of the bulk, placed by the mean potential at the middle layers' cations, so they leave out surface states and confinement.", "the_film's_own_edges": {"r²SCAN+rVV10": {"top": {"ionisation_energy": 7.18, "electron_affinity": 3.22}, "bottom": {"ionisation_energy": 7.47, "electron_affinity": 3.51}, "gap": 3.96}, "one-shot HSE06": {"top": {"ionisation_energy": 7.93, "electron_affinity": 2.8}, "bottom": {"ionisation_energy": 8.22, "electron_affinity": 3.08}, "gap": 5.13}, "HSE06": {"top": {"ionisation_energy": 7.9, "electron_affinity": 2.87}, "bottom": {"ionisation_energy": 8.19, "electron_affinity": 3.16}, "gap": 5.03}}, "the_crystal's_edges": {"r²SCAN+rVV10": {"top": {"ionisation_energy": 7.82, "electron_affinity": 3.34}, "bottom": {"ionisation_energy": 8.11, "electron_affinity": 3.63}, "gap": 4.48}, "one-shot HSE06": {"top": {"ionisation_energy": 8.58, "electron_affinity": 2.87}, "bottom": {"ionisation_energy": 8.86, "electron_affinity": 3.16}, "gap": 5.71}, "HSE06": {"top": {"ionisation_energy": 8.58, "electron_affinity": 2.96}, "bottom": {"ionisation_energy": 8.87, "electron_affinity": 3.25}, "gap": 5.62}}}, "r²SCAN+rVV10_structure": {"about": "Coordinations are Hoppe's effective ones, with their weighted bond lengths. An anion's charge is Bader's, with its hydrogens'. A face's anions are those down to 1.2 Å under its outer layer of cations.", "space_group_within_0.05_A": "P1", "its_cut_leaves_two_like_faces": false, "the_crystal": {"coordination": 6.9, "bond_A": 2.141, "bader_charge_e": 2.67, "anions": ["8 O on 3 cations at 2.11 Å, -1.33 e", "8 O on 4 cations at 2.18 Å, -1.34 e"]}, "layers_of_cations_from_the_top": {"coordination": [5.4, 6.8, 6.9, 6.9, 4.7], "bond_A": [2.08, 2.138, 2.142, 2.152, 2.054], "bader_charge_e": [2.58, 2.66, 2.67, 2.65, 2.58]}, "spacings_between_them_A": [2.262, 2.703, 2.29, 2.685], "their_changes_from_the_crystal's_percent": [-2.2, 0.2, -1.0, -0.5], "each_face's_anions_and_any_foreign_ones_inside": {"top": ["2 O on 2 cations at 1.98 Å, -1.23 e", "2 O on 4 cations at 2.22 Å, -1.37 e"], "bottom": ["2 O on 2 cations at 2.03 Å, -1.26 e", "2 O on 3 cations at 2.08 Å, -1.31 e"]}, "cell_A": [[5.063, 0.0, 0.0], [0.0, 5.238, 0.0], [0.0, 0.0, 25.9]], "fractional_positions": {"O": "0.3973 0.1526 0.7304; 0.8994 0.3444 0.7302; 0.9859 0.7609 0.6605; 0.4827 0.7209 0.6603; 0.9968 0.2364 0.6370; 0.4949 0.2429 0.6368; 0.1198 0.6167 0.5688; 0.6138 0.8672 0.5680; 0.1206 0.1144 0.5369; 0.6215 0.3698 0.5360; 0.9912 0.7266 0.4666; 0.4852 0.7456 0.4648; 0.4854 0.2253 0.4472; 0.9952 0.2585 0.4462; 0.8428 0.9031 0.3833; 0.3542 0.6146 0.3730; 0.3833 0.1041 0.3430; 0.8441 0.5032 0.3354; 0.9343 0.0832 0.2787; 0.4110 0.6211 0.2696", "Zr": "0.7265 0.0598 0.6941; 0.7405 0.5348 0.6045; 0.7435 0.0260 0.4998; 0.7287 0.5261 0.4123; 0.6689 0.8591 0.3097", "Hf": "0.2248 0.4295 0.6902; 0.2421 0.9469 0.6051; 0.2440 0.4505 0.5011; 0.2293 0.9447 0.4116; 0.1857 0.3808 0.3069"}}, "notes_on_the_results": {"doubts": ["Any faces with which it leaves its phase are passed over, so its faces needn't be those that it has at other thicknesses.", "No barrier towards the lower film was calculated, so this one may only rest on a shoulder on the way there."]}, "run_times": ["a search of the faces with the learned potential PET-MAD, 2 runs (30 atoms): 170 to 481 s each on 16 vCPUs (AMD EPYC, Intel Xeon).", "relaxations with the learned potential PET-MAD, 3 runs (30 atoms): 38 to 68 s each on 8 vCPUs (AMD EPYC).", "a film's PBEsol single point in Quantum ESPRESSO (30 atoms): 266 s on 16 vCPUs (Intel Xeon).", "a crystal's PBEsol single point in Quantum ESPRESSO (24 atoms): 96 s on 8 vCPUs (Intel Xeon)."]}